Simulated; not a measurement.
{"step": "Al(N(CH3)2)(acac)* → Al(acac)* + N(CH3)2*", "abbreviations": {"acac": "acetylacetonate, C5H7O2"}, "face": "RuAl(100)", "about": "Part of a network of reactions for the thermal atomic layer deposition of RuAl on itself. The slab was cut from the crystal at rev-vdW-DF2's lattice (a = 2.993 Å), and is 8.8 Å thick, with its lowest 57% of atoms held and Al outermost. In rev-vdW-DF2 it had the lowest surface energy of 8 endings of 5 low-index faces that aren't polar, each in its smallest cell, at chemical potentials midway between those of the film's equilibria with its two neighbouring solids. In rev-vdW-DF2's tests of this slab with Cl, CO and an adatom, a finer k-mesh than the energies' moved an energy of adsorption by up to 0.02 eV (0.9%), a wider cell (where the site was the same) by 0.02 eV (0.9%), and more held layers by 0.02 eV (1.2%), where the percentages are of those energies' mean size.", "method": "Plane-wave PAW DFT in our DFT code. rev-vdW-DF2 made the structures and vibrations, from starts that learned potentials proposed, and r²SCAN+rVV10, optB88-vdW and RPBE are single points on those structures. optB88-vdW is close kin to rev-vdW-DF2, so their agreement shows little, and RPBE has no dispersion, so it binds large fragments too weakly. A star marks what is adsorbed. Each fragment is alone in its cell on a clean face, where a film that grows is crowded and rough. Energies are electronic, with no zero-point energy unless they say so. The slab is Al72Ru54, with its lowest 72 atoms held, in a cell of 1.61 nm² by 27.5 Å, with a dipole correction. Its k-mesh is 2×2 shifted for structures and 3×3 for energies, which are extrapolated from a Gaussian smearing of 0.2 eV. Each energy had a search for lower electronic states. rev-vdW-DF2's also tested for a magnet, and the other methods have spin only where it found one. Wavenumbers are with the slab held still, so by the reduced mass the stretch of a bond to one of its atoms is too low, by up to about half where that atom is much the lighter. Reactants and products are each at their lowest found, and apart, from runs that aren't among those timed here. Atoms count as bonded within 1.22 times the sum of their covalent radii plus 0.1 Å, and hollows of different stacking aren't told apart.", "search": "The learned potential PET-MAD began 18 scans and 40 guesses with the bonds half made, and refined the lowest, which it also tried at 24 other places. Another learned potential climbed from 32 copies of the lowest tops. DFT tried 3 of the lowest paths, and a lower one may exist. Moves between sites and conformers are taken to be faster than the step. One calculator jumped between all these structures, which is the likely cause of any warning on its trajectory's energy.", "known_errors": ["Against 15 barriers of small molecules on Ru, Rh, Ir and NiAl, derived from measurements (three are those of functionals that match molecular beams, one of them RPBE), the mean absolute error was 0.41 eV (46% of the mean size) in rev-vdW-DF2, 0.50 (55%) in r²SCAN+rVV10, 0.35 (39%) in optB88-vdW and 0.16 (18%) in RPBE. On average rev-vdW-DF2 put the 7 from the gas 0.56 eV (77%) too low, the 5 splittings on the surface 0.29 eV (31%) too low and the 3 recombinations 0.28 eV (22%) too high. In rev-vdW-DF2, 29 differences between them of over 0.2 eV (0.87 on average) were 58% off, and 86% had the right sign. So rev-vdW-DF2 missed our pass mark (0.2 eV and 25%, with differences under 50% off and 85% right in sign). RPBE met it. Trends between faces are barely tested. No measured case had a halogen, a precursor or a large ligand, or was on Mo or a silicide.", "In all 26 whole reactions that were checked against tabulated enthalpies (of metal halides, carbonyls and RuO₄), all four methods put the way from the gaseous precursor to the film too far uphill, by a mean 1.6 to 1.9 eV a molecule (47% to 57% of the mean size). Their spread doesn't show this error, and how it's shared among the steps is unknown.", "A random 162 steps were searched again on PET-MAD alone, about three times as hard and from another seed. In rev-vdW-DF2 its top was over 0.1 eV lower (about 14% of a typical barrier) in 24, and that much higher in 11. Only 10 of the lower ones were converged saddles that lead to the products, and those were at most 0.5 eV lower.", "As a test of the program alone, VASP made r²SCAN+rVV10 single points on the same structures for 1099 steps of smaller fragments without spin. Its barriers differed from our DFT code's by a mean 0.004 eV (0.6% of their mean size), and by at most 0.03."], "outcome": "The top is a saddle that was converged on DFT's forces, with a negative curvature along its mode. DFT relaxations from its two sides gave the structures before and after it. Those could stop at 0.05 eV/Å, so either may be a shelf and no true minimum.", "top_above_the_reactants_eV": {"rev-vdW-DF2": 1.23, "r²SCAN+rVV10": 1.7, "optB88-vdW": 1.17, "RPBE": 1.32, "range": "0.53 eV, 39% of their mean size (0.53 eV without RPBE)"}, "reaction_energy_eV": {"rev-vdW-DF2": 0.91, "r²SCAN+rVV10": 1.41, "optB88-vdW": 0.87, "RPBE": 0.86, "range": "0.55 eV, 54% of their mean size (0.54 eV without RPBE)", "signs": "agree"}, "rates": {"about": "By transition-state theory, at kT/h over the highest in free energy of the top and the two sides, with no tunnelling, diffusion or count of equivalent paths. Where two fragments meet, a constant is per site, and is to be multiplied by both coverages. The adsorbate's atoms vibrate harmonically on a rigid slab, with imaginary modes and those under 50 cm⁻¹ raised to that, which understates the entropy of what is loosely bound.", "°C": [200, 300, 400], "forward": {"rev-vdW-DF2_zero_point_change_to_the_top_eV": -0.09, "rev-vdW-DF2_prefactor_over_the_top_at_300_°C_per_s": "2.6e+13", "log10_rate_constant_per_s": {"rev-vdW-DF2": [1.1, 3.3, 4.9], "r²SCAN+rVV10": [-3.9, -0.8, 1.4], "optB88-vdW": [1.8, 3.9, 5.4], "RPBE": [0.2, 2.6, 4.3], "range": [5.7, 4.7, 4.0], "range_without_RPBE": [5.7, 4.7, 4.0]}}, "backward": {"rev-vdW-DF2_zero_point_change_to_the_top_eV": -0.03, "rev-vdW-DF2_prefactor_over_the_top_at_300_°C_per_s": "4.2e+12", "log10_rate_constant_per_s": {"rev-vdW-DF2": [9.5, 10.1, 10.5], "r²SCAN+rVV10": [9.8, 10.3, 10.7], "optB88-vdW": [9.7, 10.3, 10.6], "RPBE": [8.0, 8.8, 9.4], "range": [1.8, 1.5, 1.3], "range_without_RPBE": [0.3, 0.2, 0.2]}}}, "in_rev-vdW-DF2": {"apart": {"Al(N(CH3)2)(acac)*": "Al to 4 Al and 1 Ru; C to 1 Al; O to 1 Al (×2); N to 1 Al", "Al(acac)*": "Al to 2 Al; O to 1 Al (×2); C to 1 Al", "N(CH3)2*": "N to 2 Al"}, "along_the_path": {"before": {"eV_against_the_top_on_the_structures_mesh": -0.95, "parting_Al1–N20_Å": 1.96, "bonded": "Al to 4 Al and 1 Ru; O to 1 Al (×2); C to 1 Al; N to 1 Al"}, "top": {"eV_against_the_top_on_the_structures_mesh": 0.0, "parting_Al1–N20_Å": 3.47, "bonded": "Al to 3 Al; O to 1 Al (×2); C to 1 Al; N to 1 Al"}, "after": {"eV_against_the_top_on_the_structures_mesh": -0.29, "parting_Al1–N20_Å": 4.03, "bonded": "Al to 2 Al; O to 1 Al (×2); C to 1 Al; N to 2 Al"}}, "at_the_top": {"bonds_to_the_slab_Å": {"Al1–Al(s)": [2.84, 3.1, 3.17], "O7–Al(s)": [1.9], "C10–Al(s)": [2.17], "O15–Al(s)": [1.87], "N20–Al(s)": [1.91]}, "own_bonds_Å": {"C2–C6": 1.5, "Al1–O7": 1.97, "C6–O7": 1.4, "C6–C8": 1.37, "C8–C10": 1.47, "C10–C11": 1.52, "Al1–O15": 1.9, "C10–O15": 1.49, "C16–N20": 1.46, "N20–C21": 1.45}, "bader_charge_e": -2.52, "bader_charges_e": {"Al1": 0.96, "C2": 0.03, "C6": 0.36, "O7": -1.45, "C8": -0.08, "C10": -0.08, "C11": 0.04, "O15": -1.45, "C16": 0.34, "N20": -1.36, "C21": 0.34}, "work_function_eV": {"clean": 3.39, "with_it": 3.57}, "largest_move_of_a_slab_atom_Å": 0.29, "wavenumbers_cm-1": "59i 71 90 103 109 115 138 153 159 192 208 218 234 249 257 260 263 269 313 321 328 379 403 453 489 492 495 564 679 738 823 856 925 928 989 1004 1011 1030 1042 1061 1107 1125 1142 1179 1206 1280 1342 1353 1373 1381 1397 1408 1410 1410 1429 1430 1438 1449 1571 2817 2823 2853 2867 2878 2894 2907 2945 2948 2976 2984 3016 3049", "structure_Å": "Al1 0.00 0.00 2.36; C2 0.04 -3.98 3.22; H3 -0.69 -4.73 3.55; H4 0.59 -3.60 4.10; H5 0.78 -4.46 2.56; C6 -0.63 -2.84 2.51; O7 0.27 -1.91 1.97; C8 -1.97 -2.56 2.60; H9 -2.58 -3.32 3.12; C10 -2.71 -1.40 2.11; C11 -3.79 -0.92 3.07; H12 -4.49 -1.75 3.30; H13 -4.38 -0.10 2.62; H14 -3.36 -0.55 4.01; O15 -1.81 -0.24 1.86; C16 3.17 -1.51 2.88; H17 4.10 -1.84 3.39; H18 2.77 -2.36 2.30; H19 2.43 -1.28 3.67; N20 3.43 -0.37 2.02; C21 4.03 0.68 2.82; H22 3.33 1.05 3.61; H23 4.29 1.57 2.21; H24 4.96 0.34 3.32; Al(s) 0.56 -2.04 0.10; Al(s) 0.57 2.16 0.12; Al(s) -1.61 0.09 0.03; Al(s) -3.54 -1.94 0.18; Al(s) 2.77 0.02 0.27"}}, "notes": ["Whatever has over nine atoms other than H is in a wider cell than the rest. Each energy is taken against its own cell's clean slab."], "run_times": ["a search for a fragment's poses with the learned potential PET-MAD (150 atoms): 1,564 s on 16 vCPUs (AMD EPYC).", "a search for a step's saddles with the learned potential PET-MAD (150 atoms): 1,907 s on 16 vCPUs (AMD EPYC).", "rev-vdW-DF2 search for a saddle and its ends in our DFT code, with the learned potential PET-MAD choosing the steps, 2 runs (150 atoms): 641 to 5,367 s each on 16 vCPUs (AMD EPYC).", "rev-vdW-DF2 relaxation of a slab in our DFT code (126 atoms): 84 s on 16 vCPUs (AMD EPYC).", "rev-vdW-DF2 single point on a slab in our DFT code, with a search for lower electronic states, 3 runs (126 to 150 atoms): 52 to 442 s each on 16 vCPUs (AMD EPYC).", "r²SCAN+rVV10 single point on a slab in our DFT code, with a search for lower electronic states, 2 runs (126 to 150 atoms): 325 to 696 s each on 16 vCPUs (AMD EPYC, Intel Xeon).", "optB88-vdW single point on a slab in our DFT code, with a search for lower electronic states, 2 runs (126 to 150 atoms): 91 to 137 s each on 16 vCPUs (AMD EPYC, Intel Xeon).", "RPBE single point on a slab in our DFT code, with a search for lower electronic states, 2 runs (126 to 150 atoms): 63 to 65 s each on 16 vCPUs (AMD EPYC).", "searches for saddles and their ends with a learned potential, and not DFT (150 atoms): 30 s on one shared H100.", "rev-vdW-DF2 force constants of an adsorbate by finite differences in our DFT code, 4 runs (150 atoms): 1,478 to 3,415 s each on 16 vCPUs (Intel Xeon)."]}